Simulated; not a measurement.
{"formula": "BaZnF4", "space_group": "Cmc2_1", "property": "the elastic constants, and the bulk, shear and Young's moduli", "method": {"name": "small strains, starting from the crystal as relaxed in r²SCAN+rVV10", "program": "our DFT code", "run_in": "r²SCAN+rVV10", "as_run": ["Our DFT code strained the relaxed crystal, in r²SCAN+rVV10."], "by_quantity": ["bulk modulus: r²SCAN+rVV10, Hill's mean"], "in_general": "The cell is strained slightly along each independent direction, its atoms are relaxed, and the elastic constants are read from the stresses, in the ground state's own method and magnetic order. The moduli are Hill's means for a dense polycrystal at 0 K. They say how a perfect crystal gives at first, and nothing of when it yields or breaks. Our DFT code, VASP or ABINIT gives the forces and stresses, and our own scripts fit the constants to them. Outside our DFT code they also relax the atoms, and they correct VASP's stress for its cutoff."}, "notes": ["Our DFT code strained the relaxed crystal, in r²SCAN+rVV10."], "structure": {"cell": {"a": 4.214, "b": 14.315, "c": 5.762}, "sites": [["Ba", "4a", 0, 0.1443, 0], ["Zn", "4a", 0, 0.4101, 0.0334], ["F", "4a", 0, 0.0782, 0.5396], ["F", "4a", 0, 0.3003, 0.2419], ["F", "4a", 0, 0.3278, 0.7632], ["F", "4a", 0, 0.4732, 0.3539]], "relaxed_in": "r²SCAN+rVV10", "starting_structure": "a measured one from the Crystallography Open Database"}, "values": {"bulk_modulus_in_GPa": 63, "shear_modulus_in_GPa": 29, "Young's_modulus_in_GPa": 75}, "notes_on_the_results": {"notes": ["Elastic constants in GPa (atoms relaxed under strains of about 1%, x along a and y in the plane of a and b): C₁₁ = 145, C₁₂ = 44.3, C₁₃ = 68.1, C₂₂ = 77.7, C₂₃ = 33.8, C₃₃ = 89.4, C₄₄ = 20.3, C₅₅ = 44.9, C₆₆ = 30.7.", "A polycrystal, by Hill's mean: bulk modulus 62.7 GPa, shear modulus 28.7 GPa, Young's modulus 74.6 GPa, Poisson's ratio 0.30."]}, "run_times": {"this_calculation": ["Our DFT code, r²SCAN+rVV10 relaxation in a fixed cell for the elastic constants, 7 runs (12 atoms, 135 k-points): from 35 s (3 steps) to 98 s (6 steps) on 16 vCPUs, summing to 7.0 min."]}}